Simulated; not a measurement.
{"material": "amorphous In₇₂Zn₂₂W₆ oxide", "family": "amorphous oxide semiconductors", "design": {"base": "In", "second": "W", "second_percent": 6, "third": "Zn", "third_percent": 22, "fourth": null, "fourth_percent": 0}, "nominal_atomic_percent": {"In": 29.03, "O": 59.68, "W": 2.42, "Zn": 8.87}, "method": "The learned potential PET-MAD-S 1.6 cooled 6 melts of about 100 atoms (starting temperature 3100 to 3400 K) at 68 to 640 K/ps, with its pressure corrected to DFT's, to 45% of their starting temperature, and then to 300 K in a few ps. r²SCAN+rVV10 then relaxed each glass's atoms and volume at 0 K. Springs kept the hot anions from pairing. So fast a quench leaves more disorder than a real glass has, and the composition may really crystallise or unmix. VASP then calculated the cells in r²SCAN+rVV10 at one k-point, without spin. A cell counts as relaxed if no force is over 0.15 eV/Å. A learned potential proposes how the ions follow a strain or a field, and directions in which it slides are pinned. That can leave one cell's modulus a fifth too high. The moduli are Voigt's averages, an upper bound. Neighbours are counted within 1.32 times the cation's usual distance to its three nearest anions, and their means are over the cations. The mean bond length averages each kind of bond's median. The formation energy is from the elements' crystals and molecules, whose runs had their own cutoff and k-meshes, with no correction. The electrons' responses are plain r²SCAN's. ε∞ is from our DFT code, by perturbation theory on a 3×3×3 mesh, with the cells as VASP had relaxed them. The ions' part of κ is VASP's, with Born charges from a finite field at one k-point. The spectrum is VASP's, of independent electrons on a 3×3×3 mesh, with the empty bands raised by HSE06's shift. Tauc's line is fitted where α is 30,000 to 200,000 per cm, and no gap is given where it ends well below the cells' lowest transitions. The index is at 633 nm, from our DFT code's ε∞, with that spectrum's dispersion.", "check_against_measurements": {"summary": "Against measurements on dense films and bulk glasses of oxides and oxynitrides, this method's mean error, and its root-mean-square error in a change, were: density 1% low and 5% (45 cases); Young's modulus 18% low and 21% (29 cases); index 1% high and 3% (34 cases); dielectric constant κ 3% low and 37% (76 cases); Tauc gap 13% low and 23% (31 cases, and 1 with no value). Over amorphous materials of all sorts, they were 1% high and 2% for 50 bond lengths, and 1% high and 13% for 53 coordination numbers. No formation energy or thermal conductivity was compared. Those cases had ε∞ from VASP's finite field at one k-point, so the index and κ with our DFT code's ε∞ haven't been compared with measurements.", "properties": {"density": {"bar": "met", "least_change_taken_as_resolved": "12%"}, "Young's modulus": {"bar": "missed, with an error in a change of 21% (23% among films), against a bar of 11% and 64% for predicting no change", "least_change_taken_as_resolved": "26%"}, "refractive index": {"bar": "missed, with an error in a change of 4.1% among films, against a bar of 3.5% and 19% for predicting no change", "least_change_taken_as_resolved": "7%"}, "dielectric constant κ": {"bar": "missed, with an error in a change of 37% (45% among films), against a bar of 15% and 90% for predicting no change", "least_change_taken_as_resolved": "57%"}, "mean bond length": {"bar": "missed, with an error in a change of 2.7% among films, against a bar of 2% and 22% for predicting no change", "least_change_taken_as_resolved": "4%"}, "mean coordination number": {"bar": "missed, with an error in a change of 13% (15% among films), against a bar of 10% and 69% for predicting no change", "least_change_taken_as_resolved": "17%"}}}, "density_g_per_cm3": {"mean": 6.708, "standard_error": 0.046, "cells": 6}, "youngs_modulus_gpa": {"mean": 98.858, "standard_error": 2.234, "cells": 6}, "refractive_index": {"mean": 2.179, "standard_error": 0.011, "cells": 4}, "static_dielectric_constant": {"mean": 16.712, "standard_error": 0.612, "cells": 4}, "tauc_gap_ev": {"mean": 2.397, "standard_error": 0.084, "cells": 4}, "mean_coordination": {"mean": 5.293, "standard_error": 0.033, "cells": 6}, "mean_bond_length_angstrom": {"mean": 2.112, "standard_error": 0.002, "cells": 6}, "formation_energy_ev_per_atom": {"mean": -1.777, "standard_error": 0.007, "cells": 6}, "reuss_lower_bound_on_youngs_modulus_gpa": 91.523, "neighbours": {"In": {"O": {"number": 5.586, "median_distance_angstrom": 2.158}}, "O": {"In": {"number": 2.708, "median_distance_angstrom": 2.158}, "W": {"number": 0.228, "median_distance_angstrom": 1.881}, "Zn": {"number": 0.632, "median_distance_angstrom": 1.996}}, "W": {"O": {"number": 5.467, "median_distance_angstrom": 1.881}}, "Zn": {"O": {"number": 4.283, "median_distance_angstrom": 1.996}}}, "spectrum": {"note": "Near and below the gap it includes the defect states that so fast a quench leaves.", "photon_energy_ev": [1.4, 1.9, 2.4, 2.9, 3.4, 3.9, 4.4, 4.9, 5.4], "epsilon_2": [0.0, 0.0, 0.045, 0.235, 0.685, 1.134, 1.607, 2.066, 2.426]}, "notes_on_the_results": {"remarks": ["3 of the 6 melts showed Bragg peaks at first, and ended amorphous only when cooled again, faster.", "HSE06's highest filled and lowest empty levels at Γ, which may be a defect's, lie 2.15, 2.32, 2.29, 2.53 eV apart in the cells. It puts the six levels on each side of the gap 1.11 eV further apart, on average, than r²SCAN does.", "Tauc's line is fitted to the cells' mean r²SCAN spectrum of independent electrons, raised by that much, where α is 30,000 to 200,000 cm⁻¹. α first reaches 10,000 cm⁻¹ at 2.80 eV and 100,000 cm⁻¹ at 4.00 eV.", "The cells' own indices are 2.179, 2.210, 2.170, 2.157, and those cells' mean density is 6.672 g/cm³."]}, "run_times": ["r²SCAN response to a field in our DFT code, 4 runs (98 to 101 atoms): 32 to 35 s each on one H100."]}